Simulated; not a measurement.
{"formula": "Sr5Sb3", "space_group": "P6_3/mcm", "property": "shifts of the vibrations at Γ with pressure", "method": {"name": "harmonic modes at Γ, from force constants by displacements in r²SCAN+rVV10, in cells with 2% less and more volume, with the shape and atoms relaxed, in the same magnetic order", "program": "The DFT code, with our own scripts for the modes and their slopes", "known_error": "In our only test on a metal, Sb, the slope was nearly twice the measured one, while in 14 insulators without moments, half of 62 measured slopes, all under 10 cm⁻¹ per GPa, were met within 0.4."}, "notes": ["A Grüneisen parameter is −d ln ν/d ln V, and a slope is that times the frequency over the bulk modulus, both at zero pressure and 0 K.", "Under 50 cm⁻¹ neither a Grüneisen parameter nor a slope counts as a value, since a small error in the forces can change them much.", "In our tests, two codes' Grüneisen parameters differed by up to 0.15 for lines above 170 cm⁻¹, and mostly by up to 0.4 for those from 90 to 150, and none under 90 was compared. For a line near 90 cm⁻¹ that pressure softens fast, they were −5.9 and −4.4.", "In our tests on 20 non-magnetic metals in r²SCAN, 1.5 times the k-points along each axis changed the highest line's Grüneisen parameter by 3% or less in 18, and by 10 and 14% in the other two.", "The k-points can move a metal's low modes far: in our tests a denser mesh raised one by half in one metal, and made a large imaginary one real in another.", "The values leave out spin–orbit coupling."], "caution": "Some of these results are doubtful; see the notes after them.", "values": {"highest_mode_slope_cm-1_per_GPa": 5.5, "highest_mode_gruneisen_parameter": 1.1, "least_gruneisen_parameter_of_modes_from_50_cm-1": 0.1, "modes": [{"frequency_cm-1": 24, "symmetry": "E1g", "allowed_in": "Raman", "gruneisen_parameter": null, "slope_cm-1_per_GPa": null, "kinetic_energy_and_motion": "Sr 91%"}, {"frequency_cm-1": 37, "symmetry": "A2u", "allowed_in": "infrared", "gruneisen_parameter": null, "slope_cm-1_per_GPa": null, "kinetic_energy_and_motion": "Sr 70%, Sb 30%; stretches Sr–Sb"}, {"frequency_cm-1": 53, "symmetry": "E2u", "allowed_in": "neither Raman nor infrared", "gruneisen_parameter": 4.9, "slope_cm-1_per_GPa": 8.0, "kinetic_energy_and_motion": "Sb 58%, Sr 42%; stretches Sr–Sb"}, {"frequency_cm-1": 70, "symmetry": "E2g", "allowed_in": "Raman", "gruneisen_parameter": 1.2, "slope_cm-1_per_GPa": 2.6, "kinetic_energy_and_motion": "Sr 72%, Sb 28%"}, {"frequency_cm-1": 71, "symmetry": "E2u", "allowed_in": "neither Raman nor infrared", "gruneisen_parameter": 1.4, "slope_cm-1_per_GPa": 3.0, "kinetic_energy_and_motion": "Sr 58%, Sb 42%"}, {"frequency_cm-1": 71, "symmetry": "E1g", "allowed_in": "Raman", "gruneisen_parameter": 0.1, "slope_cm-1_per_GPa": 0.2, "kinetic_energy_and_motion": "Sb 50%, Sr 50%"}, {"frequency_cm-1": 78, "symmetry": "B1u", "allowed_in": "neither Raman nor infrared", "gruneisen_parameter": 0.7, "slope_cm-1_per_GPa": 1.7, "kinetic_energy_and_motion": "Sb 52%, Sr 48%"}, {"frequency_cm-1": 78, "symmetry": "E2g", "allowed_in": "Raman", "gruneisen_parameter": 1.1, "slope_cm-1_per_GPa": 2.6, "kinetic_energy_and_motion": "Sr 71%, Sb 29%"}, {"frequency_cm-1": 81, "symmetry": "A2g", "allowed_in": "neither Raman nor infrared", "gruneisen_parameter": 0.9, "slope_cm-1_per_GPa": 2.4, "kinetic_energy_and_motion": "Sb 72%, Sr 28%"}, {"frequency_cm-1": 81, "symmetry": "B2g", "allowed_in": "neither Raman nor infrared", "gruneisen_parameter": 3.2, "slope_cm-1_per_GPa": 8.2, "kinetic_energy_and_motion": "Sr 77%, Sb 23%; stretches Sr–Sb"}, {"frequency_cm-1": 86, "symmetry": "B1g", "allowed_in": "neither Raman nor infrared", "gruneisen_parameter": 1.5, "slope_cm-1_per_GPa": 4.0, "kinetic_energy_and_motion": "Sr 100%"}, {"frequency_cm-1": 93, "symmetry": "B2g", "allowed_in": "neither Raman nor infrared", "gruneisen_parameter": 0.8, "slope_cm-1_per_GPa": 2.3, "kinetic_energy_and_motion": "Sb 77%, Sr 23%"}, {"frequency_cm-1": 94, "symmetry": "E2u", "allowed_in": "neither Raman nor infrared", "gruneisen_parameter": 1.5, "slope_cm-1_per_GPa": 4.4, "kinetic_energy_and_motion": "Sr 100%"}, {"frequency_cm-1": 98, "symmetry": "E1u", "allowed_in": "infrared", "gruneisen_parameter": 0.7, "slope_cm-1_per_GPa": 2.2, "kinetic_energy_and_motion": "Sr 70%, Sb 30%"}, {"frequency_cm-1": 100, "symmetry": "A2u", "allowed_in": "infrared", "gruneisen_parameter": 1.6, "slope_cm-1_per_GPa": 4.8, "kinetic_energy_and_motion": "Sr 75%, Sb 25%; stretches Sr–Sb"}, {"frequency_cm-1": 103, "symmetry": "E1g", "allowed_in": "Raman", "gruneisen_parameter": 2.0, "slope_cm-1_per_GPa": 6.5, "kinetic_energy_and_motion": "Sr 59%, Sb 41%; stretches Sr–Sb"}, {"frequency_cm-1": 103, "symmetry": "A1g", "allowed_in": "Raman", "gruneisen_parameter": 0.6, "slope_cm-1_per_GPa": 1.9, "kinetic_energy_and_motion": "Sb 63%, Sr 37%"}, {"frequency_cm-1": 106, "symmetry": "B2u", "allowed_in": "neither Raman nor infrared", "gruneisen_parameter": 0.9, "slope_cm-1_per_GPa": 3.0, "kinetic_energy_and_motion": "Sb 65%, Sr 35%"}, {"frequency_cm-1": 111, "symmetry": "E2g", "allowed_in": "Raman", "gruneisen_parameter": 1.3, "slope_cm-1_per_GPa": 4.6, "kinetic_energy_and_motion": "Sb 96%"}, {"frequency_cm-1": 112, "symmetry": "E1u", "allowed_in": "infrared", "gruneisen_parameter": 0.8, "slope_cm-1_per_GPa": 2.9, "kinetic_energy_and_motion": "Sr 56%, Sb 44%"}, {"frequency_cm-1": 118, "symmetry": "E1u", "allowed_in": "infrared", "gruneisen_parameter": 1.9, "slope_cm-1_per_GPa": 7.1, "kinetic_energy_and_motion": "Sb 55%, Sr 45%; stretches Sr–Sb"}, {"frequency_cm-1": 123, "symmetry": "B1u", "allowed_in": "neither Raman nor infrared", "gruneisen_parameter": 1.1, "slope_cm-1_per_GPa": 4.1, "kinetic_energy_and_motion": "Sr 55%, Sb 45%; stretches Sr–Sb"}, {"frequency_cm-1": 124, "symmetry": "E2g", "allowed_in": "Raman", "gruneisen_parameter": 1.1, "slope_cm-1_per_GPa": 4.2, "kinetic_energy_and_motion": "Sr 72%, Sb 28%; stretches Sr–Sb"}, {"frequency_cm-1": 129, "symmetry": "A2g", "allowed_in": "neither Raman nor infrared", "gruneisen_parameter": 1.2, "slope_cm-1_per_GPa": 4.8, "kinetic_energy_and_motion": "Sr 85%"}, {"frequency_cm-1": 131, "symmetry": "A1g", "allowed_in": "Raman", "gruneisen_parameter": 1.0, "slope_cm-1_per_GPa": 4.2, "kinetic_energy_and_motion": "Sr 63%, Sb 37%"}, {"frequency_cm-1": 145, "symmetry": "B2u", "allowed_in": "neither Raman nor infrared", "gruneisen_parameter": 1.4, "slope_cm-1_per_GPa": 6.4, "kinetic_energy_and_motion": "Sr 65%, Sb 35%; stretches Sr–Sb"}, {"frequency_cm-1": 152, "symmetry": "E1u", "allowed_in": "infrared", "gruneisen_parameter": 1.2, "slope_cm-1_per_GPa": 5.7, "kinetic_energy_and_motion": "Sr 75%, Sb 25%; stretches Sr–Sb"}, {"frequency_cm-1": 159, "symmetry": "A2g", "allowed_in": "neither Raman nor infrared", "gruneisen_parameter": 1.5, "slope_cm-1_per_GPa": 7.6, "kinetic_energy_and_motion": "Sr 87%; stretches Sr–Sb"}, {"frequency_cm-1": 160, "symmetry": "E2g", "allowed_in": "Raman", "gruneisen_parameter": 1.1, "slope_cm-1_per_GPa": 5.6, "kinetic_energy_and_motion": "Sr 81%, Sb 19%; stretches Sr–Sb"}, {"frequency_cm-1": 161, "symmetry": "B1u", "allowed_in": "neither Raman nor infrared", "gruneisen_parameter": 1.1, "slope_cm-1_per_GPa": 5.5, "kinetic_energy_and_motion": "Sr 97%"}], "bulk_modulus_GPa": 32, "percent_change_of_axes_for_1_percent_of_volume": {"a": 0.21, "c": 0.58}}, "structure": {"cell": {"a": 9.525, "c": 7.377}, "sites": [["Sr", "4d", "1/3", "2/3", 0], ["Sr", "6g", 0.2533, 0, 0.25], ["Sb", "6g", 0.6102, 0, 0.25]], "relaxed_in": "r²SCAN+rVV10", "starting_structure": "a calculated one from the Materials Project"}, "ground_state": {"method": "r²SCAN+rVV10", "program": "dft", "energy_above_hull_meV_per_atom": 0, "magnetic_order": "ferromagnetic", "kind_of_order_is_decided_in_this_method": false}, "notes_on_the_results": {"notes": ["If it's really a metal, free electrons largely hide the infrared lines.", "A separate calculation of its harmonic spectrum, by frozen waves, found no imaginary mode at its own wavevectors.", "The remaining notes are on the crystal's structure and ground state.", "The magnetic order is undecided, since a rougher run with opposed spins, which are slight within the atomic spheres, ended near or below parallel spins and wasn't followed up. DFT often gives a metal weak moments that the real one lacks, so this one's may not be real.", "The ground state's bands, in r²SCAN+rVV10, touch or overlap only slightly, and that functional can close a real gap."]}, "run_times": {"this_property": ["r²SCAN+rVV10 relaxation in a fixed cell, 5 runs (16 atoms, 189 k-points, spin-polarised): from 26 s (1 step) to 50 s (3 steps) on 16 vCPUs (AMD EPYC), summing to 3.3 min.", "r²SCAN+rVV10 finite-difference Γ-point phonons with their ground state, 3 runs (16 atoms, 189 k-points, spin-polarised): 13 to 15 min each on 16 vCPUs (AMD EPYC), summing to 42 min.", "Together these used 12 vCPU-hours."]}}